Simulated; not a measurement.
{"formula": "Rb3Ca2Cl2F5", "space_group": "I4/mmm", "property": "spin–orbit splittings at the band edges", "method": {"name": "r²SCAN with spin–orbit coupling", "program": "dft", "known_error": "In our tests on 11 semiconductors with no atom heavier than tellurium, r²SCAN's split-off energies were typically 5% under the measured ones (in Carrier and Wei, arXiv:cond-mat/0403409), while its gaps are usually too narrow, and its spin splittings have had only one test against measurement (Sakano et al., arXiv:1205.3005)."}, "notes": ["The bands, and so the gap, were made self-consistent with spin–orbit coupling, with no atom moved.", "The crystal has an inversion, which with time reversal keeps every level twofold, so no band's spins are split.", "The remaining notes are on the crystal's structure and ground state.", "The gap of a halide in r²SCAN is typically 25 to 35% too narrow, by our tests."], "structure": {"cell": {"a": 4.509, "c": 25.403}, "sites": [["Rb", "2a", 0, 0, 0], ["Rb", "4e", 0, 0, 0.1738], ["Ca", "4e", 0, 0, 0.4133], ["Cl", "4e", 0, 0, 0.3048], ["F", "2b", 0, 0, 0.5], ["F", "8g", 0, 0.5, 0.0855]], "relaxed_in": "r²SCAN", "starting_structure": "a calculated one from the Alexandria database"}, "values": {"r²SCAN_gap_without_the_coupling_eV": 6.2, "r²SCAN_gap_with_the_coupling_eV": 6.15, "valence_top_at": "Γ", "conduction_bottom_at": "Γ", "valence_spin_splitting_meV": 0, "valence_spin_splitting_coefficient_α_eV_Å": 0, "conduction_spin_splitting_meV": 0, "conduction_spin_splitting_coefficient_α_eV_Å": 0}, "ground_state": {"method": "r²SCAN", "program": "dft", "energy_above_hull_meV_per_atom": 34, "magnetic_order": "none"}, "notes_on_the_results": {"notes": ["Without the coupling, neither edge is a threefold level that lies clear of the other bands, so no split-off energy is given."]}, "run_times": {"this_property": ["r²SCAN+SOC single point with band energies (12 atoms, 49 k-points, with a search for the band edges over many further k-points): 11 s on 16 vCPUs (Intel Xeon)."]}}